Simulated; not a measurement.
{"formula": "Cs3NdDy2Te6", "space_group": "C2/m", "property": "refractive index and optical absorption", "method": {"name": "r²SCAN+rVV10 by independent particles, moved to HSE06's gap, without excitons, local fields, phonons or spin–orbit coupling", "program": "our DFT code", "known_error": "We have no test with 4f electrons held in the core, and in our tests on 54 other crystals with direct gaps over 1.2 eV, it missed the refractive index measured below the gap by 3% on average."}, "notes": ["If p, d or f levels of Te form a band edge, spin–orbit coupling mixes them, which can brighten a weak or forbidden transition, though not one that parity forbids. The 4f electrons of Nd and Dy are held in the core, so every transition from or to them is missing, and the real crystal can absorb light below these onsets.", "The onsets share the error of HSE06's gap. In our tests on six semiconductors with 4f electrons in the core, HSE06's gap was narrower than the measured one, mostly an edge of absorption, by 0.35 eV on average and by up to 0.6.", "Coordinates of k are in the reciprocal axes of the conventional cell.", "The remaining notes are on the crystal's structure and ground state.", "Nd and Dy are calculated as trivalent, with their 4f electrons held in the core, so those moments and levels are left out. Their PAW files are pslibrary's, regenerated with an added f projector that was set by agreement with VASP.", "The gap in r²SCAN+rVV10 is typically 20 to 30% too narrow, by our tests.", "With spin–orbit coupling a gap in r²SCAN+rVV10 is usually too narrow, so it needn't be nearer the real one than the gap without.", "The ground state's values with spin–orbit coupling are our DFT code's without it, plus the changes that VASP finds in r²SCAN, since our DFT code can't add it with our PAW files that hold 4f electrons in the core."], "caution": "Some of these results are doubtful; see the notes after them.", "values": {"refractive_index_at_long_wavelengths": 2.48, "electronic_permittivity": 6.13, "refractive_index_at_589_nm": 2.78, "refractive_index_at_589_nm_by_polarisation": {"perpendicular to the ab plane": 2.62, "along b": 2.85, "along a": 2.85}, "birefringence_at_long_wavelengths": 0.12, "birefringence_at_589_nm": 0.229, "abbe_number": null, "onset_of_direct_absorption_at_1_per_μm_eV": 2.72, "onset_above_band_gap_eV": 0.84, "onset_of_direct_absorption_at_10_per_μm_eV": 2.81, "direct_absorption_at_589_nm_per_μm": 0, "efficiency_of_an_ideal_solar_cell_0.5_μm_thick_by_direct_absorption_percent": 5.7}, "structure": {"cell": {"a": 7.854, "b": 13.604, "c": 9.243, "beta": 106.46}, "sites": [["Cs", "2a", 0, 0, 0], ["Cs", "4g", 0, 0.3363, 0], ["Nd", "2d", 0, 0.5, 0.5], ["Dy", "4h", 0, 0.167, 0.5], ["Te", "4i", 0.2228, 0, 0.6922], ["Te", "8j", 0.2352, 0.3294, 0.6936]], "relaxed_in": "r²SCAN+rVV10", "starting_structure": "a calculated one from the Alexandria database"}, "ground_state": {"method": "r²SCAN+rVV10", "program": "our DFT code", "energy_above_hull_meV_per_atom": 3, "magnetic_order_without_4f_moments": "none"}, "notes_on_the_results": {"notes": ["Every transition is moved up by 0.42 eV, which makes the least direct gap 2.49 eV, as in HSE06. The band gap in HSE06 is 1.88 eV, and without phonons nothing is absorbed between the two.", "The transition across r²SCAN+rVV10's least direct gap, at a point near k = (0.51, 0.31, −0.45), is forbidden or nearly so: its Kane energy 2|p|²/m is under 0.01 eV. The first transition at that point whose mean Kane energy is 1 eV or more lies 0.31 eV higher.", "The polarisations' onsets lie close together: their spread, from where one reaches 1 per μm to where all do, is 0.03 eV.", "Up to 9 eV, the mean ε₂, smoothed by 0.1 eV, has peaks of 10 at 3.2 eV and 9.1 at 5.2 eV.", "The mean index rises by 0.4075 from 656 to 486 nm, for an Abbe number of 4.4, which doesn't count, since the crystal absorbs at or near those wavelengths.", "Sunlight (AM1.5G) offers 17.5 mA/cm² above the band gap of 1.88 eV, of which a film 500 nm thick on a mirror, with no reflection at its front, absorbs 4.0 by direct transitions. With only the radiative loss of a perfect absorber with that gap, a film's efficiency would be 5.7%. With so indirect a gap a real film also absorbs with a phonon's help, as silicon does, and could be far more efficient.", "Spin–orbit coupling, which is left out, narrows the least direct gap by an estimated 0.13 eV, and may move the onsets by as much.", "The remaining notes are on the crystal's structure and ground state.", "The ground state's band edges weren't searched for again with spin–orbit coupling, so its gap with that may be too wide."]}, "run_times": {"this_property": ["Our DFT code, HSE06 single point with band energies (12 atoms, 3×3×3 k-mesh, bands at 8 k-points): 3.2 min on 16 vCPUs (AMD EPYC).", "Our DFT code, r²SCAN+rVV10 single point with independent-particle optics (12 atoms, 36 k-points, 173 bands, k·p interpolation between the k-points): 7.1 min on 4 vCPUs (Intel Xeon).", "Our DFT code, r²SCAN+rVV10 single point with independent-particle optics (12 atoms, 36 k-points, 1 k-point for the optics, 42 empty bands): 1.7 min on 4 vCPUs (Intel Xeon).", "Together these used 86 vCPU-minutes."]}}